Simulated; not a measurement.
{"material": "monolayer ZrSe₂ on W(110)", "family": "contacts to monolayer semiconductors", "design": {"channel": "ZrSe2", "contact": "W", "face": null}, "system": "monolayer ZrSe₂ on W(110)", "channel": "ZrSe₂", "contact": "W", "contact_structure": "bcc", "contact_face": "(110)", "method": "One unstrained sheet on a slab of the contact, relaxed in r²SCAN+rVV10 by our DFT code, with 0.1 eV of Gaussian smearing, from a structure that the learned potential PET-MAD had chosen and relaxed. The free sheet's HSE06 band edges, with spin–orbit shifts from r²SCAN in VASP, are placed by the electrostatic potential at the sheet's innermost atoms. The values are the cells' weighted mean.", "check_against_measurements": {"summary": "Against published spectra of 18 monolayers on clean conductors (such as those of Bruix et al.), hole barriers were 0.20 eV off (root mean square, and 0.64 at worst), and the change from one channel to another 0.13 eV off, while three monolayer transistors' electron barriers (Xing et al. and Liu et al.) were 0.16 to 0.63 eV under the calculated ones. The change from one contact to another is much less sure: in those spectra it was 0.23 eV off, no better than predicting no change (0.20), and in devices, mostly of thicker flakes that were calculated as one sheet, it was 0.34 eV off against 0.42, a gain that rests on one laboratory's series, with only 5 of 14 large calculated changes measured at half their size or more. One more measured contact gave no result, as its relaxation didn't settle. A later comparison, with one spectrum each of MoSSe, WSSe, PtTe₂, phosphorene, arsenene and PbI₂ (such as that of Sakano et al.), was worse: their hole barriers were 0.38 eV off (0.73 for phosphorene), and a change of channel 0.41 eV, against 0.73 for predicting none. Beyond those, only the dichalcogenides of Mo and W, PtSe₂, InSe and GaSe were compared. The other properties, the metallic compounds and most of the other contacts weren't.", "properties": {"electron barrier": {"bar": "missed, with an error of 0.23 eV in a change of contact in spectra, against 0.20 for predicting no change, though it met the bar in devices and, over all the spectra, for a change of channel", "least_change_taken_as_resolved": "0.45 eV"}, "hole barrier": {"bar": "missed, with an error of 0.23 eV in a change of contact in spectra, against 0.20 for predicting no change, though it met the bar in devices and, over all the spectra, for a change of channel", "least_change_taken_as_resolved": "0.45 eV"}}, "failed": {"a barrier's change between two contacts, against spectra": "an error in a change of 0.23 eV, against a bar of 0.40 and 0.20 for predicting no change, though it beat that against devices"}}, "limits": "This is an ideal, clean and static contact to an undoped sheet, unlike a metal that is evaporated straight onto one. The free sheet's edges are moved rigidly, which leaves out the contact's screening of the gap and the mixing of their states. Barriers read from transistors can be far lower. Only pure Fe, Co and Ni have spin, and no charge density wave is looked for, though a contact's free top layer can relax into one. The sheet can shift one thin slab's work function by up to about 0.3 eV.", "caution": "Some of these results are doubtful; see the notes after them.", "definitions": "The electron barrier is the sheet's conduction edge less the Fermi level, and the hole barrier the Fermi level less its valence edge. The spacing is between the two facing planes of atoms. The work of separation parts the two without letting either relax.", "free_sheet": {"structure": "1T", "lattice_A": [3.792, 3.792], "ionisation_energy_eV": 6.015, "electron_affinity_eV": 4.972}, "values": {"electron_barrier_eV": 0.469, "hole_barrier_eV": 0.573, "work_function_of_slab_underside_eV": 4.919, "vacuum_level_change_on_adding_sheet_eV": -0.029, "rigid_work_of_separation_J_per_m2": 2.183, "spacing_between_outer_planes_A": 2.242}, "cells": [{"contact_thickness": "4 planes", "contact_strains": [0.0389, -0.0104], "area_A2": 87.18, "weight": 0.5, "values": {"electron_barrier_eV": 0.464, "hole_barrier_eV": 0.578, "work_function_of_slab_underside_eV": 4.939, "vacuum_level_change_on_adding_sheet_eV": -0.053, "rigid_work_of_separation_J_per_m2": 2.196, "spacing_between_outer_planes_A": 2.243}, "largest_force_eV_per_A": 0.031, "structure_from_learned_potential": {"cell_A": [[0.0, 6.568, 0.0], [-13.273, -3.284, 0.0], [0.0, 0.0, 26.329]], "symbols": ["Zr", "Se", "Se", "Zr", "Se", "Se", "Zr", "Se", "Se", "Zr", "Se", "Se", "Zr", "Se", "Se", "Zr", "Se", "Se", "Zr", "Se", "Se", "W", "W", "W", "W", "W", "W", "W", "W", "W", "W", "W", "W", "W", "W", "W", "W", "W", "W", "W", "W", "W", "W", "W", "W", "W", "W", "W", "W", "W", "W", "W", "W", "W", "W", "W", "W", "W", "W", "W", "W", "W", "W", "W", "W", "W", "W", "W", "W"], "positions_A": [[-12.856, -1.1, 17.684], [-12.958, 1.039, 19.329], [-11.061, 0.003, 15.786], [-9.267, -1.102, 17.685], [-9.166, 1.036, 19.329], [-7.658, 0.16, 15.764], [-11.061, 2.068, 17.687], [-11.062, 4.329, 19.242], [-9.322, 3.297, 16.052], [-5.214, -0.789, 16.283], [-5.161, 1.168, 18.127], [-2.739, 0.069, 15.511], [-7.524, 2.252, 17.746], [-7.105, 4.542, 18.83], [-6.112, 3.352, 15.51], [-1.323, -1.031, 17.741], [-1.739, 1.256, 18.833], [0.476, 0.011, 16.05], [-3.637, 2.497, 16.278], [-3.686, 4.453, 18.125], [-1.192, 3.444, 15.764], [-2.227, 4.836, 13.619], [-13.248, -0.008, 13.502], [-4.401, 3.286, 13.556], [-2.211, 1.618, 13.539], [0.05, 0.01, 13.502], [-8.904, 3.294, 13.502], [-6.622, 1.549, 13.619], [-4.451, 0.002, 13.555], [-11.062, 1.617, 13.538], [-8.877, -0.009, 13.503], [-6.64, -1.665, 13.54], [-11.062, -1.627, 13.502], [-2.212, 0.0, 11.355], [-13.273, 1.642, 11.355], [-4.424, 4.926, 11.355], [-2.212, 3.284, 11.355], [-13.273, -1.642, 11.355], [-8.849, -1.642, 11.355], [-6.636, 3.284, 11.355], [-4.424, 1.642, 11.355], [-11.061, 3.284, 11.355], [-8.849, 1.642, 11.355], [-6.636, 0.0, 11.355], [-11.061, 0.0, 11.355], [-2.212, 1.642, 9.133], [-13.273, 3.284, 9.133], [-4.424, 0.0, 9.133], [-2.212, 4.926, 9.133], [-13.273, 0.0, 9.133], [-8.849, 0.0, 9.133], [-6.636, 4.926, 9.133], [-4.424, 3.284, 9.133], [-11.061, -1.642, 9.133], [-8.849, 3.284, 9.133], [-6.636, 1.642, 9.133], [-11.061, 1.642, 9.133], [-2.212, 3.284, 7.0], [-13.273, -1.642, 7.0], [-4.424, 1.642, 7.0], [-2.212, 0.0, 7.0], [-13.273, 1.642, 7.0], [-8.849, 1.642, 7.0], [-6.636, 0.0, 7.0], [-4.424, 4.926, 7.0], [-11.061, 0.0, 7.0], [-8.849, -1.642, 7.0], [-6.636, 3.284, 7.0], [-11.061, 3.284, 7.0]]}, "structure_after_dft": {"cell_A": [[0.0, 6.568, 0.0], [-13.273, -3.284, 0.0], [0.0, 0.0, 26.329]], "symbols": ["Zr", "Se", "Se", "Zr", "Se", "Se", "Zr", "Se", "Se", "Zr", "Se", "Se", "Zr", "Se", "Se", "Zr", "Se", "Se", "Zr", "Se", "Se", "W", "W", "W", "W", "W", "W", "W", "W", "W", "W", "W", "W", "W", "W", "W", "W", "W", "W", "W", "W", "W", "W", "W", "W", "W", "W", "W", "W", "W", "W", "W", "W", "W", "W", "W", "W", "W", "W", "W", "W", "W", "W", "W", "W", "W", "W", "W", "W"], "positions_A": [[-12.884, -1.23, 17.776], [-13.006, 0.989, 19.261], [-11.059, -0.145, 15.84], [-9.238, -1.228, 17.776], [-9.117, 0.989, 19.262], [-7.682, -0.027, 15.756], [-11.062, 1.911, 17.586], [-11.06, 4.159, 19.248], [-9.299, 3.241, 16.056], [-5.205, -0.902, 16.346], [-5.149, 1.025, 18.187], [-2.786, -0.016, 15.505], [-7.439, 2.124, 17.643], [-7.068, 4.412, 18.812], [-6.061, 3.27, 15.507], [-1.411, -1.165, 17.638], [-1.783, 1.126, 18.807], [0.454, -0.042, 16.054], [-3.639, 2.382, 16.346], [-3.701, 4.309, 18.191], [-1.162, 3.256, 15.758], [-2.211, 4.862, 13.585], [-13.246, 0.006, 13.493], [-4.37, 3.279, 13.54], [-2.207, 1.666, 13.578], [0.073, 0.008, 13.501], [-8.921, 3.292, 13.502], [-6.638, 1.577, 13.587], [-4.48, -0.006, 13.54], [-11.061, 1.618, 13.559], [-8.876, 0.006, 13.493], [-6.642, -1.619, 13.577], [-11.061, -1.581, 13.521], [-2.212, 0.0, 11.363], [-13.273, 1.642, 11.363], [-4.424, 4.926, 11.363], [-2.212, 3.284, 11.363], [-13.273, -1.642, 11.363], [-8.849, -1.642, 11.363], [-6.636, 3.284, 11.363], [-4.424, 1.642, 11.363], [-11.061, 3.284, 11.363], [-8.849, 1.642, 11.363], [-6.636, 0.0, 11.363], [-11.061, 0.0, 11.363], [-2.212, 1.642, 9.143], [-13.273, 3.284, 9.143], [-4.424, 0.0, 9.143], [-2.212, 4.926, 9.143], [-13.273, 0.0, 9.143], [-8.849, 0.0, 9.143], [-6.636, 4.926, 9.143], [-4.424, 3.284, 9.143], [-11.061, -1.642, 9.143], [-8.849, 3.284, 9.143], [-6.636, 1.642, 9.143], [-11.061, 1.642, 9.143], [-2.212, 3.284, 7.006], [-13.273, -1.642, 7.006], [-4.424, 1.642, 7.006], [-2.212, 0.0, 7.006], [-13.273, 1.642, 7.006], [-8.849, 1.642, 7.006], [-6.636, 0.0, 7.006], [-4.424, 4.926, 7.006], [-11.061, 0.0, 7.006], [-8.849, -1.642, 7.006], [-6.636, 3.284, 7.006], [-11.061, 3.284, 7.006]]}}, {"contact_thickness": "5 planes", "contact_strains": [0.0389, -0.0104], "area_A2": 87.18, "weight": 0.5, "values": {"electron_barrier_eV": 0.474, "hole_barrier_eV": 0.568, "work_function_of_slab_underside_eV": 4.9, "vacuum_level_change_on_adding_sheet_eV": -0.005, "rigid_work_of_separation_J_per_m2": 2.17, "spacing_between_outer_planes_A": 2.24}, "largest_force_eV_per_A": 0.035, "structure_from_learned_potential": {"cell_A": [[0.0, 6.568, 0.0], [-13.273, -3.284, 0.0], [0.0, 0.0, 28.559]], "symbols": ["Zr", "Se", "Se", "Zr", "Se", "Se", "Zr", "Se", "Se", "Zr", "Se", "Se", "Zr", "Se", "Se", "Zr", "Se", "Se", "Zr", "Se", "Se", "W", "W", "W", "W", "W", "W", "W", "W", "W", "W", "W", "W", "W", "W", "W", "W", "W", "W", "W", "W", "W", "W", "W", "W", "W", "W", "W", "W", "W", "W", "W", "W", "W", "W", "W", "W", "W", "W", "W", "W", "W", "W", "W", "W", "W", "W", "W", "W", "W", "W", "W", "W", "W", "W", "W", "W", "W", "W", "W", "W"], "positions_A": [[-12.85, -1.092, 19.907], [-12.955, 1.045, 21.559], [-11.06, 0.01, 18.01], [-9.271, -1.094, 19.904], [-9.159, 1.044, 21.552], [-7.654, 0.163, 17.988], [-11.059, 2.07, 19.914], [-11.059, 4.335, 21.466], [-9.323, 3.3, 18.277], [-5.211, -0.788, 18.51], [-5.161, 1.172, 20.354], [-2.737, 0.072, 17.738], [-7.52, 2.263, 19.97], [-7.105, 4.553, 21.052], [-6.112, 3.354, 17.733], [-1.321, -1.021, 19.975], [-1.738, 1.269, 21.057], [0.476, 0.015, 18.279], [-3.635, 2.5, 18.507], [-3.684, 4.458, 20.353], [-1.192, 3.454, 17.995], [-2.226, 4.837, 15.844], [-13.249, -0.008, 15.729], [-4.4, 3.287, 15.781], [-2.211, 1.618, 15.762], [0.05, 0.01, 15.729], [-8.904, 3.295, 15.727], [-6.621, 1.55, 15.843], [-4.45, 0.003, 15.781], [-11.062, 1.618, 15.761], [-8.876, -0.009, 15.729], [-6.639, -1.663, 15.763], [-11.062, -1.628, 15.725], [-2.212, 0.0, 13.582], [-13.273, 1.642, 13.582], [-4.424, 4.926, 13.582], [-2.212, 3.284, 13.582], [-13.273, -1.642, 13.582], [-8.849, -1.642, 13.582], [-6.636, 3.284, 13.582], [-4.424, 1.642, 13.582], [-11.061, 3.284, 13.582], [-8.849, 1.642, 13.582], [-6.636, 0.0, 13.582], [-11.061, 0.0, 13.582], [-2.212, 1.642, 11.354], [-13.273, 3.284, 11.354], [-4.424, 0.0, 11.354], [-2.212, 4.926, 11.354], [-13.273, 0.0, 11.354], [-8.849, 0.0, 11.354], [-6.636, 4.926, 11.354], [-4.424, 3.284, 11.354], [-11.061, -1.642, 11.354], [-8.849, 3.284, 11.354], [-6.636, 1.642, 11.354], [-11.061, 1.642, 11.354], [-2.212, 3.284, 9.132], [-13.273, -1.642, 9.132], [-4.424, 1.642, 9.132], [-2.212, 0.0, 9.132], [-13.273, 1.642, 9.132], [-8.849, 1.642, 9.132], [-6.636, 0.0, 9.132], [-4.424, 4.926, 9.132], [-11.061, 0.0, 9.132], [-8.849, -1.642, 9.132], [-6.636, 3.284, 9.132], [-11.061, 3.284, 9.132], [-2.212, 4.926, 7.0], [-13.273, 0.0, 7.0], [-4.424, 3.284, 7.0], [-2.212, 1.642, 7.0], [-13.273, -3.284, 7.0], [-8.849, 3.284, 7.0], [-6.636, 1.642, 7.0], [-4.424, 0.0, 7.0], [-11.061, 1.642, 7.0], [-8.849, 0.0, 7.0], [-6.636, -1.642, 7.0], [-11.061, -1.642, 7.0]]}, "structure_after_dft": {"cell_A": [[0.0, 6.568, 0.0], [-13.273, -3.284, 0.0], [0.0, 0.0, 28.559]], "symbols": ["Zr", "Se", "Se", "Zr", "Se", "Se", "Zr", "Se", "Se", "Zr", "Se", "Se", "Zr", "Se", "Se", "Zr", "Se", "Se", "Zr", "Se", "Se", "W", "W", "W", "W", "W", "W", "W", "W", "W", "W", "W", "W", "W", "W", "W", "W", "W", "W", "W", "W", "W", "W", "W", "W", "W", "W", "W", "W", "W", "W", "W", "W", "W", "W", "W", "W", "W", "W", "W", "W", "W", "W", "W", "W", "W", "W", "W", "W", "W", "W", "W", "W", "W", "W", "W", "W", "W", "W", "W", "W"], "positions_A": [[-12.859, -1.198, 19.969], [-13.014, 1.018, 21.473], [-11.059, -0.122, 18.042], [-9.265, -1.195, 19.966], [-9.107, 1.019, 21.472], [-7.679, 0.0, 17.954], [-11.062, 1.902, 19.805], [-11.059, 4.177, 21.453], [-9.303, 3.253, 18.267], [-5.218, -0.894, 18.57], [-5.15, 1.042, 20.406], [-2.8, -0.012, 17.723], [-7.431, 2.152, 19.858], [-7.062, 4.46, 20.988], [-6.046, 3.273, 17.723], [-1.418, -1.138, 19.856], [-1.787, 1.172, 20.987], [0.458, -0.031, 18.267], [-3.626, 2.39, 18.57], [-3.699, 4.325, 20.409], [-1.165, 3.284, 17.958], [-2.208, 4.859, 15.802], [-13.237, 0.006, 15.702], [-4.373, 3.275, 15.746], [-2.206, 1.652, 15.789], [0.061, 0.008, 15.709], [-8.91, 3.292, 15.709], [-6.641, 1.573, 15.805], [-4.477, -0.01, 15.748], [-11.06, 1.622, 15.774], [-8.886, 0.005, 15.702], [-6.642, -1.632, 15.788], [-11.062, -1.595, 15.727], [-2.212, 0.0, 13.583], [-13.273, 1.642, 13.583], [-4.424, 4.926, 13.583], [-2.212, 3.284, 13.583], [-13.273, -1.642, 13.583], [-8.849, -1.642, 13.583], [-6.636, 3.284, 13.583], [-4.424, 1.642, 13.583], [-11.061, 3.284, 13.583], [-8.849, 1.642, 13.583], [-6.636, 0.0, 13.583], [-11.061, 0.0, 13.583], [-2.212, 1.642, 11.374], [-13.273, 3.284, 11.374], [-4.424, 0.0, 11.374], [-2.212, 4.926, 11.374], [-13.273, 0.0, 11.374], [-8.849, 0.0, 11.374], [-6.636, 4.926, 11.374], [-4.424, 3.284, 11.374], [-11.061, -1.642, 11.374], [-8.849, 3.284, 11.374], [-6.636, 1.642, 11.374], [-11.061, 1.642, 11.374], [-2.212, 3.284, 9.15], [-13.273, -1.642, 9.15], [-4.424, 1.642, 9.15], [-2.212, 0.0, 9.15], [-13.273, 1.642, 9.15], [-8.849, 1.642, 9.15], [-6.636, 0.0, 9.15], [-4.424, 4.926, 9.15], [-11.061, 0.0, 9.15], [-8.849, -1.642, 9.15], [-6.636, 3.284, 9.15], [-11.061, 3.284, 9.15], [-2.212, 4.926, 7.024], [-13.273, 0.0, 7.024], [-4.424, 3.284, 7.024], [-2.212, 1.642, 7.024], [-13.273, -3.284, 7.024], [-8.849, 3.284, 7.024], [-6.636, 1.642, 7.024], [-4.424, 0.0, 7.024], [-11.061, 1.642, 7.024], [-8.849, 0.0, 7.024], [-6.636, -1.642, 7.024], [-11.061, -1.642, 7.024]]}}], "notes_on_the_results": {"notes": ["in the first cell, the atoms of the sheet's lowest plane lie from 1.97 to 2.52 Å over the contact's top plane, and the barriers are means over places that differ by up to 0.30 eV", "in the second cell, the atoms of the sheet's lowest plane lie from 1.97 to 2.52 Å over the contact's top plane, and the barriers are means over places that differ by up to 0.31 eV", "a bond in the sheet has changed by over 10%, so the barriers only say where the free sheet's edges would lie"]}, "run_times": ["starting structure from the learned potential PET-MAD, 2 runs (69 to 81 atoms): 59 to 62 s each on 16 vCPUs (AMD EPYC).", "r²SCAN+rVV10 relaxation in our DFT code, 2 runs (69 to 81 atoms): 411 to 1,216 s each on 16 vCPUs (AMD EPYC, Intel Xeon).", "r²SCAN+rVV10 single point in our DFT code, 2 runs (69 to 81 atoms): 91 to 215 s each on 60 vCPUs (AMD EPYC).", "r²SCAN+rVV10 single points on the whole and its two parts in our DFT code, 2 runs (69 to 81 atoms): 209 to 291 s each on 16 vCPUs (AMD EPYC)."]}